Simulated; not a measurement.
{"formula": "Ag2In2Se3S", "space_group": "C2", "property": "Seebeck coefficient against doping and temperature", "of": {"carriers": "holes"}, "method": {"name": "Boltzmann equation at a constant relaxation time, on r²SCAN's bands with spin–orbit coupling and without rVV10", "program": "The DFT code and BoltzTraP2 26.3.1", "known_error": "In our tests on 18 doped crystals with gaps under 1 eV in r²SCAN, it missed 76 measured coefficients by 24 μV/K in the median, and nine in ten by under 100."}, "notes": ["BoltzTraP2 interpolated the bands from 298 k-points that symmetry leaves distinct, and misses further points near the edges by about 1 meV.", "Each mass is that of one parabolic band with as many holes and the same conductivity or Seebeck coefficient. Those are of the holes alone, and count the undoped crystal's own among them.", "The values without an axis are for grains of all orientations side by side. In so low a symmetry the axes are the conductivity's principal ones, which are found anew at each doping and temperature.", "While one sign of carrier conducts, the coefficient depends on how the relaxation time changes with energy, and not on its length. The second set of values has scattering in proportion to the density of states, which in doped crystals missed measurements by more, nearly always falling short, and sometimes had the wrong sign.", "Doping only moves the Fermi level in the static crystal's bands, which is crude at 10²¹ per cm³. Phonon drag and polarons are left out, and whether the crystal can be so doped or so heated isn't calculated.", "The remaining notes are on the crystal's structure and ground state.", "r²SCAN+rVV10 puts Cu's and Ag's filled d levels too high, so such a compound's gap is typically 0.6 to 1.1 eV too narrow, and can close."], "caution": "Some of these results are doubtful; see the notes after them.", "structure": {"cell": {"a": 13.032, "b": 6.131, "c": 5.966, "beta": 117.44}, "sites": [["Ag", "4c", 0.1118, 0, 0.8065], ["In", "4c", 0.1266, 0.5084, 0.3721], ["Se", "2a", 0, 0.7637, 0], ["Se", "4c", 0.2403, 0.2386, 0.2365], ["S", "2b", 0, 0.292, 0.5]], "relaxed_in": "r²SCAN+rVV10", "starting_structure": "a calculated one, made by putting other elements into a structure from the Materials Project or the Crystallography Open Database and relaxing it with the learned potential PET-OMat"}, "values": {"net_doping_per_cm3": [1e+18, 1e+19, 1e+20, 1e+21], "seebeck_coefficient_microvolt_per_K": {"300 K": [442, 258, 129, 61], "600 K": [594, 412, 237, 114], "900 K": [-66, 467, 312, 153]}, "seebeck_coefficient_with_scattering_by_density_of_states_microvolt_per_K": {"300 K": [335, 150, 34, 7], "600 K": [268, 275, 108, 20], "900 K": [-380, -98, 168, 48]}, "seebeck_coefficient_by_axis_microvolt_per_K": {"best conducting": {"300 K": [418, 234, 114, 55], "600 K": [573, 388, 218, 105], "900 K": [-30, 455, 296, 144]}, "second": {"300 K": [479, 291, 144, 63], "600 K": [614, 431, 250, 115], "900 K": [-68, 476, 319, 154]}, "third": {"300 K": [479, 290, 144, 66], "600 K": [614, 435, 256, 124], "900 K": [-112, 477, 328, 164]}}, "conductivity_over_relaxation_time_1e18_per_ohm_m_s": {"300 K": [0.048, 0.45, 3.4, 23], "600 K": [0.031, 0.31, 2.8, 20], "900 K": [0.085, 0.24, 2.2, 17]}, "conductivity_over_relaxation_time_by_axis_1e18_per_ohm_m_s": {"best conducting": {"300 K": [0.086, 0.77, 4.9, 27], "600 K": [0.046, 0.44, 3.8, 24], "900 K": [0.1, 0.31, 2.8, 21]}, "second": {"300 K": [0.033, 0.32, 3.0, 22], "600 K": [0.027, 0.27, 2.5, 20], "900 K": [0.079, 0.22, 2.1, 17]}, "third": {"300 K": [0.026, 0.25, 2.2, 18], "600 K": [0.022, 0.21, 2.0, 17], "900 K": [0.074, 0.18, 1.7, 14]}}, "undoped_seebeck_coefficient_microvolt_per_K": {"600 K": -404, "900 K": -281}, "undoped_seebeck_coefficient_with_scattering_by_density_of_states_microvolt_per_K": {"600 K": -514, "900 K": -329}, "undoped_seebeck_coefficient_by_axis_microvolt_per_K": {"best conducting": {"600 K": -363, "900 K": -264}, "second": {"600 K": -415, "900 K": -284}, "third": {"600 K": -444, "900 K": -299}}, "undoped_conductivity_over_relaxation_time_1e18_per_ohm_m_s": {"600 K": 0.0086, "900 K": 0.13}, "undoped_conductivity_over_relaxation_time_by_axis_1e18_per_ohm_m_s": {"best conducting": {"600 K": 0.01, "900 K": 0.15}, "second": {"600 K": 0.008, "900 K": 0.12}, "third": {"600 K": 0.0078, "900 K": 0.12}}, "undoped_carriers_of_each_sign_per_cm3": {"600 K": 3.4e+16, "900 K": 6e+17}, "fermi_level_below_the_valence_band_top_eV": {"300 K": [-0.06, 0.0, 0.09, 0.24], "600 K": [-0.22, -0.09, 0.04, 0.22], "900 K": [-0.39, -0.23, -0.04, 0.18]}, "conductivity_mass_in_electron_masses": {"300 K": [0.59, 0.63, 0.84, 1.3], "600 K": [0.9, 0.92, 1.0, 1.4], "900 K": [1.2, 1.2, 1.3, 1.6]}, "seebeck_mass_in_electron_masses": {"300 K": [0.67, 0.72, 1.1, 2.1], "600 K": [1.2, 1.2, 1.4, 2.1], "900 K": [1.6, 1.6, 1.7, 2.1]}, "highest_power_factor_over_relaxation_time_1e10_W_per_m_K2_s": {"300 K": 8.3, "600 K": 26, "900 K": 41}, "doping_at_that_power_factor_per_cm3": {"300 K": 1e+21, "600 K": 1e+21, "900 K": 1e+21}, "seebeck_coefficient_at_that_power_factor_microvolt_per_K": {"300 K": 61, "600 K": 114, "900 K": 153}, "with_a_coefficient_of_at_least_100_microvolt_per_K": {"highest_power_factor_over_relaxation_time_1e10_W_per_m_K2_s": {"300 K": 6.8}, "doping_at_that_power_factor_per_cm3": {"300 K": 2e+20}, "seebeck_coefficient_at_that_power_factor_microvolt_per_K": {"300 K": 101}}, "gap_of_these_bands_eV": 0.61}, "ground_state": {"method": "r²SCAN+rVV10", "program": "dft", "energy_above_hull_meV_per_atom": 2, "magnetic_order": "none"}, "notes_on_the_results": {"notes": ["The undoped crystal's own electrons and holes change the coefficient by 10 μV/K or more up to 10¹⁸ per cm³ at 600 K and up to 10¹⁹ at 900 K, and the second set's often at heavier doping and lower temperature too. Those values, of which some even have their sign reversed, hang on the gap, and on giving electrons and holes the same relaxation time. r²SCAN usually makes a gap too narrow. HSE06 gives these bands a gap of 1.15 eV.", "The bands have a gap of 0.61 eV, against a gap of 0.64 eV without spin–orbit coupling.", "Within 0.3 eV of their top, the valence bands have maxima at Γ (one valley) and at Γ (one valley, 0.15 eV lower).", "The undoped values hang on the gap, and the coefficient above all on the assumption that electrons and holes have the same relaxation time. At 600 K they hold only for a perfect crystal, since a real one's defects can outnumber so few carriers. At 300 K the gap is too wide for the sums to give them.", "The highest power factor is sought among the dopings of 10¹⁷ to 10²¹ per cm³ that give the coefficient the carriers' own sign, and leave the Fermi level within 0.5 eV of the gap. At 300, 600 and 900 K it is still rising at one of those limits. At 300 K its coefficient is under 100 μV/K in size, so the carriers' own conduction of heat would leave a poor thermoelectric."]}, "run_times": {"this_property": ["r²SCAN single point, 2 runs (8 atoms): 6 s (50 k-points) and 24 s (200 k-points) on 4 vCPUs (AMD EPYC).", "r²SCAN single point with band energies (8 atoms, 135 k-points, bands at 179 k-points): 15 s on 16 vCPUs (AMD EPYC).", "r²SCAN single point with band energies (8 atoms, 135 k-points, bands at 5 k-points): 18 s on 4 vCPUs (AMD EPYC).", "r²SCAN+SOC single point with band energies, 4 runs (8 atoms, 96 k-points): from 23 s (bands at 40 k-points) to 61 s (bands at 119 k-points) on 16 vCPUs (AMD EPYC), summing to 2.6 min.", "BoltzTraP2, band interpolation and Boltzmann transport (8 atoms, 10 bands, 298 irreducible k-points): 19 s on 4 vCPUs (AMD EPYC).", "BoltzTraP2, band interpolation and search for valleys (8 atoms, 10 bands, 298 irreducible k-points): 15 s on 4 vCPUs (AMD EPYC).", "Together these used 51 vCPU-minutes."]}}